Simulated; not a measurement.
{"formula": "Sb2Se", "space_group": "C2/m", "property": "relaxed structure and formation energy", "method": {"name": "r²SCAN+rVV10", "program": "dft"}, "notes": ["A learned potential took the relaxation's first steps, and DFT finished it. No distortion of lower symmetry was looked for, except any that an order of spins or orbitals brings, so the crystal may be unstable against one.", "The values with spin–orbit coupling rest on a further run, with no atom moved. All the others leave it out.", "The hull is built from a list of measured and predicted phases of these elements, in the same method. Most of those were relaxed by a learned potential and then loosely by DFT, which in a few left the potential's cell as it was.", "The states at the Fermi level are averaged over about 0.1 eV.", "A label such as Sb1 counts that element's sites, in the structure's order.", "The formation energy is relative to rhombohedral Sb and trigonal Se."], "structure": {"cell": {"a": 13.522, "b": 4.201, "c": 6.1, "beta": 97.49}, "sites": [["Sb", "2a", 0, 0, 0], ["Sb", "2c", 0, 0, 0.5], ["Sb", "4i", 0.3346, 0, 0.0046], ["Se", "4i", 0.3526, 0, 0.4387]], "relaxed_in": "r²SCAN+rVV10", "before_relaxation": {"source": "a calculated one from the Alexandria database", "space_group": "C2/m", "cell": {"a": 13.684, "b": 4.272, "c": 6.197, "beta": 97.68}, "sites": [["Sb", "2a", 0, 0, 0], ["Sb", "2c", 0, 0, 0.5], ["Sb", "4i", 0.335, 0, 0.0098], ["Se", "4i", 0.3536, 0, 0.4402]]}}, "values": {"formation_energy_eV_per_atom": -0.084, "energy_above_hull_meV_per_atom": 76, "cohesive_energy_eV_per_atom": 2.85, "band_gap_eV": 0.0, "states_at_fermi_level_per_eV_per_atom": 0.31, "unenhanced_sommerfeld_coefficient_mJ_per_K2_per_mol_of_atoms": 0.74, "density_g_per_cm3": 6.23, "volume_Å3_per_atom": 28.63, "magnetic_order": "none", "formation_energy_with_spin_orbit_eV_per_atom": -0.08, "band_gap_with_spin_orbit_eV": 0.0, "states_at_fermi_level_with_spin_orbit_per_eV_per_atom": 0.32, "dimensions_of_bonding": 3, "is_polar": false, "nearest_neighbours_Å": {"Sb–Se": 2.63, "Sb–Sb": 3.05}, "neighbours": {"Sb1": "6 Sb (2 at 3.05 and 4 at 3.07 Å) [octahedron, angles 84 to 96°]", "Sb2": "4 Se at 2.89 Å and 2 Sb at 3.05 Å", "Sb3": "1 Se at 2.63 Å and 4 Sb (2 at 3.07 and 2 at 3.10 Å)", "Se": "3 Sb (1 at 2.63 and 2 at 2.89 Å) [SeSb₃ trigonal pyramid]"}, "lowest_mixture_of_other_formulas": [{"formula": "Sb2Se3", "space_group": "Pnma", "share_of_atoms": 0.556, "formation_energy_eV_per_atom": -0.289, "structure_is_from": "the Materials Project"}, {"formula": "Sb", "share_of_atoms": 0.444}], "energy_above_that_mixture_meV_per_atom": 76}, "notes_on_the_results": {"notes": ["Through its 4 Se, Sb2 shares edges with 2 Sb, and corners with 4 Sb (Sb–Se–Sb 96°). Through its 1 Se, Sb3 shares corners with 2 Sb (Sb–Se–Sb 96°).", "Another structure of this formula, one built by analogy with a form of Sb₂Te, in space group P-3m1, whose strongest bonds, judged by their lengths, form layers, lies 54 meV per atom below the crystal. That structure has a formation energy of −0.138 eV per atom and 29.5 Å³ per atom, and is listed with 9 atoms in its primitive cell. On its own mesh of k-points, that structure's gap is zero in r²SCAN+rVV10.", "No moments survive from a start with parallel spins."], "on_the_method": {"known_error": "On compounds with a large volume per atom in our tests, it missed measured formation enthalpies by 0.06 eV per atom and volumes by 1.7% on average. Its competing phases and elements may have used any of our builds. Put on one zero, their energies agreed within 0.13 meV per atom in nine of ten, but about one magnetic run in fifty ended in another state."}}, "run_times": {"relaxation_and_ground_state": ["The learned potential PET-MAD, first guess at the structure, which DFT may not use (6 atoms): 16 s on 4 vCPUs (AMD EPYC).", "r²SCAN+rVV10 single point, 2 runs (6 atoms): 9 s (200 k-points, light settings) and 11 s (64 k-points, spin-polarised) on 4 vCPUs (AMD EPYC).", "r²SCAN+rVV10 single point, 2 runs (6 atoms): 7 s (200 k-points, spin-polarised, light settings) and 10 s (576 k-points) on 16 vCPUs (AMD EPYC).", "r²SCAN+rVV10 relaxation, 2 runs (6 atoms, 7 steps): 11 s (240 k-points) and 27 s (576 k-points) on 16 vCPUs (AMD EPYC).", "r²SCAN+rVV10 single point with band energies (6 atoms, 288 k-points, bands at 348 k-points): 10 s on 16 vCPUs (AMD EPYC).", "r²SCAN+rVV10 single point with density of states (6 atoms, 120 k-points, 960-point k-mesh for the density of states): 8 s on 16 vCPUs (AMD EPYC).", "r²SCAN+rVV10+SOC single point with density of states (6 atoms, 120 k-points, 960-point k-mesh for the density of states): 29 s on 16 vCPUs (AMD EPYC).", "Together these used 30 vCPU-minutes."]}}